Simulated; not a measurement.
{"formula": "Ba3InRu2O9", "space_group": "P6_3/mmc", "property": "relaxed structure and formation energy", "method": {"name": "r²SCAN", "program": "dft", "known_error": "On oxides and halides in our tests, it missed measured formation enthalpies by 0.07 eV per atom and volumes by 1% on average. Its competing phases and elements may have used any of our builds. Put on one zero, their energies agreed within 0.13 meV per atom in nine of ten, but about one magnetic run in fifty ended in another state."}, "notes": ["A learned potential took the relaxation's first steps, and DFT finished it. No distortion of lower symmetry was looked for, except any that an order of spins or orbitals brings, so the crystal may be unstable against one.", "The hull is built from a list of measured and predicted phases of these elements, in the same method. Most of those were relaxed by a learned potential and then loosely by DFT, which in a few left the potential's cell as it was.", "In our tests the cohesive energies of 22 transition metals missed by 0.4 eV per atom on average, and a compound carries its elements' errors in proportion.", "A label such as Ba1 counts that element's sites, in the structure's order.", "The formation energy is relative to bcc Ba, tetragonal In, hcp Ru and O₂ molecules.", "Our list of phases has no other structure of this formula, so none was compared.", "The calculation leaves out spin–orbit coupling, which is strong on Ru, and can change or remove the moments, and with them the order and any gap.", "r²SCAN can choose the wrong magnetic order, or give one to a crystal that really has none."], "caution": "Some of these results are doubtful; see the notes after them.", "structure": {"cell": {"a": 5.855, "c": 14.258}, "sites": [["Ba", "2b", 0, 0, 0.25], ["Ba", "4f", "1/3", "2/3", 0.0926], ["In", "2a", 0, 0, 0], ["Ru", "4f", "1/3", "2/3", 0.6603], ["O", "6h", 0.5117, 0.0234, 0.25], ["O", "12k", 0.1721, 0.3442, 0.5865]], "relaxed_in": "r²SCAN", "before_relaxation": {"source": "a measured one from the Crystallography Open Database", "space_group": "P6_3/mmc", "cell": {"a": 5.839, "c": 14.34}, "sites": [["Ba", "2b", 0, 0, 0.25], ["Ba", "4f", "1/3", "2/3", 0.09], ["In", "2a", 0, 0, 0], ["Ru", "4f", "1/3", "2/3", 0.66], ["O", "6h", 0.5, 0, 0.25], ["O", "12k", 0.167, 0.334, 0.583]]}}, "values": {"formation_energy_eV_per_atom": -2.161, "energy_above_hull_meV_per_atom": 0, "cohesive_energy_eV_per_atom": 5.27, "band_gap_eV": 0.64, "gap_is_direct": false, "least_direct_gap_eV": 0.73, "density_g_per_cm3": 6.85, "volume_Å3_per_atom": 14.11, "magnetic_order": "antiferromagnetic", "kind_of_order_is_decided_in_this_method": true, "net_moment_μB_per_formula_unit": 0.0, "dimensions_of_bonding": 3, "is_polar": false, "nearest_neighbours_Å": {"Ru–O": 1.94, "In–O": 2.14, "Ba–O": 2.88}, "neighbours": {"Ba1": "12 O (6 at 2.91 and 6 at 2.93 Å) [BaO₁₂ anticuboctahedron]", "Ba2": "12 O (3 at 2.88, 6 at 2.93 and 3 at 3.03 Å) [BaO₁₂ cuboctahedron]", "In": "6 O at 2.14 Å [InO₆ octahedron]", "Ru": "6 O (3 at 1.94 and 3 at 2.03 Å) [RuO₆ octahedron, angles 84 to 93°]", "O1": "2 Ru at 2.03 Å (78° apart) and 4 Ba (2 at 2.88 and 2 at 2.93 Å)", "O2": "1 Ru at 1.94 Å, 1 In at 2.14 Å (Ru–O–In 178°) and 4 Ba (1 at 2.91, 2 at 2.93 and 1 at 3.03 Å)"}, "shortest_distances_of_other_pairs_Å": {"Ru–Ru": 2.56, "Ba–Ru": 3.52, "Ba–In": 3.56}, "lowest_mixture_of_other_formulas": [{"formula": "Ba2InRuO6", "space_group": "Fm-3m", "share_of_atoms": 0.667, "formation_energy_eV_per_atom": -2.215, "structure_is_from": "Alexandria"}, {"formula": "BaRuO3", "space_group": "P6_3/mmc", "share_of_atoms": 0.333, "formation_energy_eV_per_atom": -2.047, "structure_is_from": "the Materials Project"}], "energy_above_that_mixture_meV_per_atom": -2}, "measured": ["Measured at an unlisted temperature: a = 5.839 Å and c = 14.340 Å (Zeitschrift für anorganische und allgemeine Chemie 473, 178, 1981; COD 1528017). The relaxed volume is the same. In the measured cell, the relaxed fractional coordinates put every atom within 0.12 Å of its measured place. One Ru atom's 6 nearest O in the measured crystal lie at a mean of 2.07 Å, and in the relaxed one the same atoms lie at a mean of 1.99 Å. One In atom's 6 nearest O in the measured crystal lie at a mean of 2.07 Å, and in the relaxed one the same atoms lie at a mean of 2.14 Å. Either the calculation or the measurement may be at fault, since published coordinates are often much less sure than the cell.", "Measured: volume 14.11 Å³/atom (diffraction)."], "notes_on_the_results": {"notes": ["Through its 12 O, Ba1 shares faces with 6 Ba, 2 In and 6 Ru, and corners with 12 Ba. Through its 12 O, Ba2 shares faces with 7 Ba, 3 In and 4 Ru, and corners with 9 Ba and 3 Ru. Through its 6 O, In shares faces with 8 Ba, and corners with 6 Ru. Through its 6 O, Ru shares faces with 7 Ba and 1 Ru, and corners with 3 Ba and 3 In.", "The Ba₂InRuO₆ in the mixture lies 30 meV per atom below a measured form, which is in space group P-3m1 (COD 1528016).", "The relaxed crystal is itself among the listed phases, one from the Materials Project, and the Materials Project or the COD lists a sample in its space group.", "The band gap is indirect, from K to L. The least direct gap lies at a point near k = (0.41, 0.18, 0). Here k is in the reciprocal axes of the conventional cell.", "Without a U, the gap in r²SCAN of a compound with moments on an open d shell can be several times too narrow."]}, "run_times": {"relaxation_and_ground_state": ["r²SCAN single point, 5 runs (30 atoms): from 16 s (50 k-points, light settings) to 48 s (50 k-points, spin-polarised, light settings) on 4 vCPUs (AMD EPYC), summing to 2.6 min.", "r²SCAN single point, 11 runs: from 10 s (30 atoms, 50 k-points, spin-polarised, light settings) to 33 s (60 atoms, 36 k-points, spin-polarised, light settings) on 16 vCPUs (AMD EPYC), summing to 3.9 min.", "r²SCAN relaxation, 3 runs (30 atoms): from 12 s (50 k-points, 6 steps) to 25 s (50 k-points, spin-polarised, 7 steps) on 16 vCPUs (AMD EPYC), summing to 51 s.", "r²SCAN single point with band energies, 2 runs (30 atoms, 147 k-points, spin-polarised): 51 s (bands at 32 k-points) and 53 s (bands at 47 k-points) on 16 vCPUs (AMD EPYC).", "Together these used 1.9 vCPU-hours."]}}